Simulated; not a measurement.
{"formula": "La8ZnIn2", "space_group": "C2/m", "property": "relaxed structure and formation energy", "method": {"name": "r²SCAN", "program": "dft", "known_error": "On alloys and other crystals with few anions or none in our tests, it missed measured formation enthalpies by 0.05 eV per atom and volumes by 1.5% on average. Its competing phases and elements may have used any of our builds. Put on one zero, their energies agreed within 0.13 meV per atom in nine of ten, but about one magnetic run in fifty ended in another state."}, "notes": ["The hull is built from a list of measured and predicted phases of these elements, in the same method. Most of those were relaxed by a learned potential and then loosely by DFT, which in a few left the potential's cell as it was.", "The states at the Fermi level are averaged over about 0.1 eV.", "A label such as La1 counts that element's sites, in the structure's order.", "The formation energy is relative to double hcp La, hcp Zn and tetragonal In.", "Our list of phases has no other structure of this formula, so none was compared."], "structure": {"cell": {"a": 19.345, "b": 5.524, "c": 6.959, "beta": 105.62}, "sites": [["La", "4i", 0.0924, 0, 0.4479], ["La", "4i", 0.1558, 0, 0.9608], ["La", "4i", 0.2902, 0, 0.7425], ["La", "4i", 0.4928, 0, 0.225], ["Zn", "2a", 0, 0, 0], ["In", "4i", 0.3233, 0, 0.2911]], "relaxed_in": "r²SCAN", "before_relaxation": {"source": "a calculated one from the Alexandria database", "space_group": "C2/m", "cell": {"a": 19.52, "b": 5.475, "c": 7.005, "beta": 106.12}, "sites": [["La", "4i", 0.0912, 0, 0.4559], ["La", "4i", 0.1554, 0, 0.9717], ["La", "4i", 0.2909, 0, 0.7203], ["La", "4i", 0.492, 0, 0.2274], ["Zn", "2a", 0, 0, 0], ["In", "4i", 0.3237, 0, 0.2778]]}}, "values": {"formation_energy_eV_per_atom": -0.324, "energy_above_hull_meV_per_atom": 26, "cohesive_energy_eV_per_atom": 3.75, "band_gap_eV": 0.0, "states_at_fermi_level_per_eV_per_atom": 0.97, "unenhanced_sommerfeld_coefficient_mJ_per_K2_per_mol_of_atoms": 2.3, "density_g_per_cm3": 6.52, "volume_Å3_per_atom": 32.55, "magnetic_order": "none", "dimensions_of_bonding": 3, "is_polar": false, "nearest_neighbours_Å": {"La–Zn": 3.1, "La–La": 3.22, "La–In": 3.35}, "neighbours": {"La1": "1 Zn at 3.15 Å, 8 La at 3.45 to 4.02 Å and 2 In at 3.46 Å", "La2": "1 Zn at 3.10 Å, 7 La (4 at 3.34 to 3.45 and 3 at 3.90 to 3.95 Å) and 3 In (2 at 3.35 and 1 at 3.43 Å)", "La3": "7 La at 3.34 to 4.14 Å and 4 In (1 at 3.37, 2 at 3.50 and 1 at 3.70 Å)", "La4": "2 Zn at 3.20 Å, 9 La at 3.22 to 4.19 Å and 1 In at 3.43 Å", "Zn": "8 La (2 at 3.10, 2 at 3.15 and 4 at 3.20 Å) [distorted cube]", "In": "10 La at 3.35 to 3.70 Å"}, "lowest_mixture_of_other_formulas": [{"formula": "La3In", "space_group": "P6_3/mmc", "share_of_atoms": 0.727, "formation_energy_eV_per_atom": -0.392, "structure_is_by_analogy": true}, {"formula": "La2Zn", "space_group": "I4/mmm", "share_of_atoms": 0.273, "formation_energy_eV_per_atom": -0.242, "structure_is_by_analogy": true}], "energy_above_that_mixture_meV_per_atom": 26}, "notes_on_the_results": {"notes": ["DFT reaches this structure both by itself and after a learned potential has taken the relaxation's first steps. No distortion of lower symmetry was looked for, except any that an order of spins or orbitals brings, so the crystal may be unstable against one.", "The La₃In in the mixture lies 6 meV per atom below a measured form, which is in space group Pm-3m (COD 1538828).", "No lower state came from starting with parallel or opposed spins."]}, "run_times": {"relaxation_and_ground_state": ["The learned potential PET-MAD, first guess at the structure, which DFT may not use (11 atoms): 11 s on 4 vCPUs (Intel Xeon).", "r²SCAN single point, 3 runs (11 atoms): from 17 s (100 k-points, light settings) to 51 s (36 k-points, spin-polarised) on 4 vCPUs (AMD EPYC), summing to 1.8 min.", "r²SCAN single point, 16 runs (11 atoms): from 13 s to 28 s (both of those: 100 k-points, spin-polarised, light settings) on 16 vCPUs (AMD EPYC), summing to 5.5 min.", "r²SCAN relaxation, 3 runs (11 atoms): from 16 s (48 k-points, 6 steps) to 48 s (120 k-points, 11 steps) on 16 vCPUs, summing to 92 s.", "r²SCAN single point with band energies (11 atoms, 144 k-points, bands at 183 k-points): 29 s on 16 vCPUs (AMD EPYC).", "Together these used 2.1 vCPU-hours."]}}